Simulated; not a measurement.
{"material": "amorphous SiO₂/largely crystalline HfO₂ with an oxide layer of 75% P and 25% Pa", "family": "dipole layers between amorphous silica and largely crystalline hafnia", "design": {"dopant": "P", "codopant": "Pa", "share": 25}, "added_cations_1e14_per_cm2": {"P": 5.44, "Pa": 1.81}, "method": "Learned potentials made this structure. NEP89 quenched the two films, and PET-MAD relaxed them, and then, with every mass set to 25 u, melted the middle of the stack at 5000 K, held it at 3200 K for 4.5 ps, cooled it to 1400 K in 9 ps and then to 100 K, and relaxed it. r²SCAN at 500 eV (PAW, Γ point, dipole correction) then relaxed it for up to 12 steps, towards 0.12 eV/Å. Atoms tagged 0 stayed where the potentials put them, and those tagged 2 moved as one body. The undoped stacks' and crystalline oxides' values were calculated beforehand in the DFT code, with the same PAW files. A threshold shift is the vacuum step of a blank, which is the same stack with a layer of HfO₂, less this stack's. In trials with P alone, no chain of bonds joined the silica to the hafnia in 3 of 16 cells. The shift of such a cell is that of two separate faces with the oxide between them, and not of a bonded gate stack.", "check_against_measurements": "This method missed its check: for six elements, differences between mean shifts were 0.32 V off, where 0.25 was allowed and predicting no change gives 0.44. That supports a large change's direction, and not its size. The other quantities are unchecked. No measured shift was compared for P. No measured shift was compared for Pa.", "limits": "There is no silicon channel, gate metal or fixed charge, and the layer was put at the interface by hand. The potentials have no explicit long-range electrostatics. PET-MAD's energies favour large dipoles more than r²SCAN's do, so it probably exaggerates differences between layers. The slab's free faces can set its gap. The melt's height is fixed by an assumed volume for each oxide, which the added thickness mostly repeats.", "note": "This is one small glass. Its step scatters from glass to glass by 0.6 to 1.2 V, depending on the layer, so only the mean of many is a prediction. A state's shares are as the DFT code divides it among the atoms, and another division would give other shares.", "zero_of_the_shifts": "The blank only adds HfO₂ to HfO₂, which should shift nothing, yet its vacuum step lies 0.26 ± 0.05 V from that of the stack with no layer, for an unknown cause. So the zero of these shifts is unsure by about that much, and those from the blank were mostly more negative than the measured ones.", "threshold_shift_of_all_cells_V": {"mean": -0.594, "standard_error": 0.094, "cells": 126, "mean_from_the_stack_with_no_layer": -0.326}, "left_out_of_the_mean_because": "the gap was under 0.2 eV", "r2SCAN": {"vacuum_step_hafnia_less_silica_eV": 3.042, "slab_gap_eV": 0.054, "highest_filled_state_shares": {"O": 0.95, "Si": 0.0, "Hf": 0.05, "P": 0.0, "Pa": 0.0}, "lowest_empty_state_shares": {"O": 0.49, "Si": 0.51, "Hf": 0.0, "P": 0.0, "Pa": 0.0}, "threshold_shift_V": -4.65, "largest_force_left_eV_per_angstrom": 0.111, "dopants": {"P": {"effective_coordination_number": 3.89, "oxygen_bond_angstrom": 1.534, "share_of_its_oxygens_on_Si": 0.05, "share_of_its_oxygens_on_Hf": 0.73}, "Pa": {"effective_coordination_number": 4.62, "oxygen_bond_angstrom": 2.133, "share_of_its_oxygens_on_Si": 0.0, "share_of_its_oxygens_on_Hf": 0.67}}, "Si_O_Si_bridges": 47, "oxygens_on_one_Si": 1, "O_O_bonds": 0}, "structure_from_the_learned_potentials": {"cell_angstrom": [10.5, 10.5, 30.0], "elements": "O O O Si O Si O Si O O O Si Si O Si O Si O O Si O O O Si Si O O O Si Si O Si O Si O Si O Si O Si O O Si O Si O O O O Si O O O O O O O O O O Si O Si O Si O O O O O Si O Hf Hf O Hf O O O O O O Hf O Hf Hf O Hf O Hf O O O O O Hf Hf Hf O O Hf O Hf O O O O Hf Hf O O O Hf O O O Hf O O Hf O O O Hf O O O O O O Hf O Hf O O O Hf O O Hf O O Hf O O O O O O P O O O O O O O P Pa O P O O P P O Pa O O P O O", "tags": "1110100110100011111010010000001110010101011001001011010100111100100011102221121221221211112211121112121211212121221211222122212121112122121212211111111111111111111111111111", "positions_angstrom": [[2.528, 5.838, 9.829], [3.949, 1.84, 11.726], [4.528, 0.156, 9.703], [3.048, 6.274, 8.395], [6.19, 7.954, 12.722], [3.704, 4.766, 5.93], [3.866, 1.414, 7.44], [4.388, 0.311, 11.359], [0.518, 9.348, 12.176], [5.513, 8.206, 5.315], [6.797, 5.605, 11.655], [8.765, 9.824, 6.248], [5.03, 0.634, 8.257], [2.208, 0.648, 5.491], [1.949, 8.913, 11.53], [5.881, 10.45, 11.887], [5.63, 7.769, 8.678], [8.291, 9.091, 11.995], [8.512, 1.681, 9.754], [8.962, 6.721, 6.439], [4.474, 6.726, 11.246], [8.94, 5.704, 7.719], [10.147, 10.12, 5.403], [3.01, 6.098, 11.357], [7.987, 1.631, 8.234], [7.657, 6.452, 5.468], [0.04, 3.918, 8.876], [5.44, 9.821, 7.366], [5.764, 9.775, 5.758], [8.961, 4.293, 8.515], [0.694, 5.414, 15.524], [6.853, 9.43, 12.708], [0.924, 1.31, 9.19], [3.611, 1.467, 5.84], [2.461, 5.691, 5.327], [6.013, 6.981, 11.489], [8.666, 0.412, 7.438], [8.97, 2.179, 11.236], [1.766, 6.825, 7.574], [0.794, 10.182, 9.087], [6.324, 6.992, 7.512], [7.813, 4.452, 9.648], [3.73, 3.327, 11.089], [6.371, 1.542, 8.307], [6.106, 6.777, 5.907], [9.249, 0.858, 12.09], [8.414, 3.063, 7.585], [5.112, 5.533, 5.504], [1.862, 9.263, 9.921], [1.471, 6.856, 5.965], [6.404, 7.821, 10.044], [9.886, 9.814, 9.884], [4.819, 0.511, 5.163], [3.201, 4.605, 11.99], [8.879, 8.308, 6.844], [5.287, 3.714, 10.581], [3.632, 4.993, 7.55], [3.628, 3.132, 5.517], [2.096, 7.317, 11.918], [10.443, 2.887, 11.142], [9.629, 9.885, 11.522], [6.108, 5.999, 16.827], [1.202, 9.896, 5.91], [1.726, 8.403, 5.43], [6.849, 4.156, 10.928], [1.096, 9.805, 7.514], [4.09, 7.516, 8.593], [7.354, 10.024, 5.431], [7.72, 3.078, 11.794], [2.476, 3.153, 10.027], [0.885, 2.83, 9.801], [10.402, 6.494, 5.697], [4.128, 9.447, 24.403], [9.385, 9.442, 24.415], [5.275, 0.694, 24.837], [3.026, 9.385, 20.641], [4.347, 8.018, 21.42], [0.349, 2.442, 23.018], [8.299, 0.904, 19.148], [5.601, 5.946, 23.018], [5.271, 4.197, 24.832], [2.682, 6.803, 16.738], [4.124, 5.944, 24.402], [8.131, 2.443, 22.832], [7.005, 4.698, 15.784], [1.466, 0.694, 23.3], [6.966, 4.126, 21.278], [0.205, 7.507, 19.61], [8.569, 4.234, 19.298], [7.686, 5.97, 20.68], [0.352, 9.444, 23.02], [8.126, 5.946, 22.831], [1.542, 0.315, 21.124], [7.165, 2.911, 16.661], [2.924, 2.508, 19.728], [1.461, 7.693, 23.296], [6.878, 1.38, 17.754], [4.757, 2.19, 20.772], [2.636, 1.248, 17.17], [2.835, 0.699, 24.776], [0.144, 0.482, 19.7], [0.028, 7.689, 24.83], [3.91, 6.456, 20.495], [5.271, 7.695, 24.833], [2.642, 5.005, 19.026], [6.881, 0.844, 21.266], [8.089, 0.695, 24.793], [2.153, 4.874, 16.865], [4.126, 2.444, 24.405], [0.287, 0.846, 17.703], [2.874, 5.941, 22.813], [5.758, 6.196, 19.683], [1.462, 4.192, 23.298], [2.88, 9.455, 22.815], [7.094, 7.801, 21.242], [5.606, 9.447, 23.023], [8.081, 2.48, 20.59], [8.224, 5.658, 14.498], [2.832, 4.196, 24.771], [9.383, 2.44, 24.415], [0.346, 5.941, 23.015], [1.785, 7.539, 20.877], [8.086, 7.695, 24.788], [6.716, 4.195, 23.314], [0.028, 4.191, 24.832], [9.969, 2.064, 20.625], [2.879, 2.442, 22.814], [9.616, 9.256, 20.067], [2.832, 7.696, 24.765], [6.671, 9.117, 18.88], [7.642, 9.582, 20.49], [0.118, 5.564, 18.499], [9.38, 5.94, 24.414], [3.287, 9.767, 11.946], [8.085, 4.194, 24.788], [8.135, 9.452, 22.832], [5.738, 7.523, 18.102], [0.032, 0.692, 24.835], [0.062, 7.862, 17.452], [6.721, 0.696, 23.317], [6.115, 2.421, 19.382], [5.605, 2.445, 23.024], [6.716, 7.696, 23.315], [1.463, 4.174, 21.092], [8.28, 6.57, 18.645], [4.002, 4.282, 20.912], [4.073, 1.922, 15.173], [3.498, 9.997, 15.618], [0.917, 1.24, 15.296], [4.103, 3.54, 15.388], [9.579, 6.552, 20.803], [2.807, 4.145, 14.906], [5.014, 0.74, 17.201], [8.39, 8.433, 15.344], [7.698, 0.052, 16.439], [0.918, 8.225, 15.024], [6.854, 9.981, 14.215], [2.626, 3.938, 20.175], [1.873, 8.712, 16.798], [8.858, 4.981, 16.844], [3.838, 0.806, 16.275], [6.046, 8.635, 16.234], [4.326, 0.352, 20.496], [9.117, 5.288, 18.314], [7.218, 9.367, 15.645], [5.363, 3.99, 14.661], [9.814, 6.788, 15.319], [3.904, 7.864, 18.867], [1.657, 9.363, 18.953], [1.088, 1.679, 16.687], [1.038, 3.142, 17.102], [4.06, 3.83, 16.892]]}, "structure_after_r2SCAN": {"cell_angstrom": [10.5, 10.5, 30.0], "elements": "O O O Si O Si O Si O O O Si Si O Si O Si O O Si O O O Si Si O O O Si Si O Si O Si O Si O Si O Si O O Si O Si O O O O Si O O O O O O O O O O Si O Si O Si O O O O O Si O Hf Hf O Hf O O O O O O Hf O Hf Hf O Hf O Hf O O O O O Hf Hf Hf O O Hf O Hf O O O O Hf Hf O O O Hf O O O Hf O O Hf O O O Hf O O O O O O Hf O Hf O O O Hf O O Hf O O Hf O O O O O O P O O O O O O O P Pa O P O O P P O Pa O O P O O", "tags": "1110100110100011111010010000001110010101011001001011010100111100100011102221121221221211112211121112121211212121221211222122212121112122121212211111111111111111111111111111", "positions_angstrom": [[2.591, 5.859, 9.845], [3.989, 1.859, 11.695], [4.551, 0.172, 9.704], [3.048, 6.274, 8.395], [6.292, 8.056, 12.752], [3.704, 4.766, 5.93], [3.866, 1.414, 7.44], [4.453, 0.34, 11.374], [0.56, 9.378, 12.118], [5.513, 8.206, 5.315], [6.883, 5.658, 11.664], [8.765, 9.824, 6.248], [5.03, 0.634, 8.257], [2.208, 0.648, 5.491], [2.022, 8.952, 11.551], [5.957, 10.501, 11.853], [5.633, 7.73, 8.716], [8.3, 9.074, 11.655], [8.531, 1.685, 9.74], [8.962, 6.721, 6.439], [4.521, 6.735, 11.34], [8.94, 5.704, 7.719], [10.147, 10.12, 5.403], [3.049, 6.111, 11.396], [7.987, 1.631, 8.234], [7.657, 6.452, 5.468], [0.04, 3.918, 8.876], [5.44, 9.821, 7.366], [5.764, 9.775, 5.758], [8.961, 4.293, 8.515], [2.096, 6.025, 15.055], [7.018, 9.505, 12.595], [0.997, 1.345, 9.136], [3.611, 1.467, 5.84], [2.461, 5.691, 5.327], [6.061, 7.019, 11.575], [8.666, 0.412, 7.438], [9.006, 2.175, 11.228], [1.766, 6.825, 7.574], [0.884, 10.216, 9.085], [6.324, 6.992, 7.512], [7.809, 4.462, 9.636], [3.753, 3.352, 11.108], [6.371, 1.542, 8.307], [6.106, 6.777, 5.907], [9.306, 0.834, 12.038], [8.414, 3.063, 7.585], [5.112, 5.533, 5.504], [1.953, 9.319, 9.926], [1.471, 6.856, 5.965], [6.41, 7.793, 10.066], [9.968, 9.843, 9.802], [4.819, 0.511, 5.163], [3.163, 4.605, 11.981], [8.879, 8.308, 6.844], [5.315, 3.784, 10.625], [3.632, 4.993, 7.55], [3.628, 3.132, 5.517], [2.116, 7.344, 11.886], [10.48, 2.872, 11.119], [9.677, 9.877, 11.426], [7.732, 6.327, 16.508], [1.202, 9.896, 5.91], [1.726, 8.403, 5.43], [6.89, 4.196, 10.967], [1.096, 9.805, 7.514], [4.09, 7.516, 8.593], [7.354, 10.024, 5.431], [7.777, 3.093, 11.78], [2.515, 3.172, 10.008], [0.927, 2.848, 9.794], [10.402, 6.494, 5.697], [5.756, 9.818, 23.945], [11.013, 9.813, 23.957], [6.903, 1.065, 24.379], [4.68, 9.704, 20.19], [5.966, 8.371, 21.088], [1.977, 2.813, 22.56], [9.86, 1.245, 18.664], [7.228, 6.317, 22.56], [6.899, 4.568, 24.374], [3.944, 7.455, 16.415], [5.752, 6.314, 23.944], [9.759, 2.813, 22.374], [8.538, 5.006, 15.437], [3.094, 1.065, 22.842], [8.593, 4.474, 20.81], [1.827, 7.902, 19.147], [10.294, 4.582, 18.87], [9.319, 6.316, 20.265], [1.98, 9.814, 22.562], [9.754, 6.316, 22.373], [3.173, 0.635, 20.623], [8.736, 3.193, 16.23], [4.487, 2.888, 19.238], [3.089, 8.063, 22.838], [8.39, 1.683, 17.338], [6.327, 2.544, 20.337], [4.088, 1.741, 16.715], [4.463, 1.07, 24.318], [1.77, 0.854, 19.261], [1.656, 8.059, 24.372], [5.511, 6.777, 20.243], [6.899, 8.065, 24.376], [4.193, 5.42, 18.612], [8.481, 1.205, 20.803], [9.717, 1.065, 24.336], [3.525, 5.496, 16.473], [5.754, 2.814, 23.947], [1.788, 1.322, 17.247], [4.502, 6.311, 22.356], [7.364, 6.502, 19.376], [3.09, 4.563, 22.84], [4.508, 9.826, 22.357], [8.755, 8.159, 20.781], [7.234, 9.818, 22.565], [9.67, 2.821, 20.15], [9.706, 6.0, 14.095], [4.459, 4.566, 24.313], [11.011, 2.81, 23.957], [1.974, 6.312, 22.557], [3.364, 7.957, 20.459], [9.714, 8.065, 24.33], [8.344, 4.565, 22.856], [1.656, 4.562, 24.375], [11.551, 2.375, 20.196], [4.506, 2.812, 22.356], [11.243, 9.625, 19.617], [4.46, 8.067, 24.308], [8.242, 9.476, 18.471], [9.271, 9.951, 20.061], [1.724, 6.025, 17.903], [11.008, 6.311, 23.956], [3.374, 9.773, 11.941], [9.713, 4.564, 24.33], [9.763, 9.822, 22.374], [7.282, 7.839, 17.836], [1.66, 1.062, 24.377], [1.364, 8.419, 16.927], [8.348, 1.066, 22.86], [7.672, 2.774, 18.921], [7.233, 2.815, 22.566], [8.344, 8.066, 22.857], [3.055, 4.537, 20.643], [9.862, 6.911, 18.196], [5.584, 4.602, 20.47], [5.409, 2.525, 14.713], [4.883, 10.569, 15.07], [2.377, 1.69, 14.849], [5.528, 4.132, 15.011], [11.246, 6.894, 20.296], [4.328, 4.865, 14.453], [6.473, 1.259, 16.65], [9.397, 8.736, 14.612], [8.967, 0.325, 15.865], [2.137, 8.775, 14.51], [7.517, 10.222, 13.928], [4.207, 4.31, 19.713], [3.106, 9.372, 16.232], [10.412, 5.305, 16.417], [5.27, 1.346, 15.771], [7.269, 8.916, 15.99], [5.922, 0.714, 20.003], [10.712, 5.653, 17.868], [8.318, 9.643, 15.202], [6.842, 4.48, 14.329], [11.081, 7.276, 15.02], [5.491, 8.17, 18.62], [3.229, 9.729, 18.36], [2.561, 2.18, 16.231], [2.502, 3.651, 16.572], [5.428, 4.371, 16.508]]}, "run_times": ["melt and quench of 2 cells with the learned potential PET-MAD, 64 runs (172 atoms): 2,131 to 17,304 s each on 4 vCPUs (AMD EPYC, Intel Xeon).", "r²SCAN relaxation, 128 runs (172 atoms): 285 to 2,963 s each on 16 vCPUs (AMD EPYC, Intel Xeon).", "HSE06 single point, 4 runs (172 atoms): 396 to 627 s each on 16 vCPUs (AMD EPYC)."]}